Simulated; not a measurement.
{"formula": "Zr4CuAl2", "space_group": "I4mm", "property": "electric field gradients and quadrupole couplings", "method": {"name": "r²SCAN", "program": "dft", "known_error": "In our tests on 74 crystals, 83 quadrupole couplings of various elements lay typically 10% from the measured ones, and within 25% four times in five, though small ones can be far off."}, "notes": ["The gradients are for atoms at rest. Vzz is the tensor's principal value of largest size. A coupling is the size of eQVzz/h, for the isotope's tabulated quadrupole moment Q (Stone, IAEA, INDC(NDS)-0833, 2021). A site's number counts its element's sites in the structure's order."], "caution": "Some of these results are doubtful; see the notes after them.", "structure": {"cell": {"a": 3.077, "c": 28.434}, "sites": [["Zr", "2a", 0, 0, 0], ["Zr", "2a", 0, 0, 0.1279], ["Zr", "2a", 0, 0, 0.2708], ["Zr", "2a", 0, 0, 0.4173], ["Cu", "2a", 0, 0, 0.5635], ["Al", "2a", 0, 0, 0.6986], ["Al", "2a", 0, 0, 0.8435]], "relaxed_in": "r²SCAN", "starting_structure": "a calculated one from the Alexandria database"}, "values": {"sites": {"Zr1": {"Vzz_1e21_V_per_m2": -2.64, "asymmetry": 0.0, "isotope": "91Zr", "quadrupole_coupling_size_MHz": 11.3, "highest_NQR_line_MHz": 3.38}, "Zr2": {"Vzz_1e21_V_per_m2": -0.01}, "Zr3": {"Vzz_1e21_V_per_m2": 3.78, "asymmetry": 0.0, "isotope": "91Zr", "quadrupole_coupling_size_MHz": 16.1, "highest_NQR_line_MHz": 4.83}, "Zr4": {"Vzz_1e21_V_per_m2": -0.53, "asymmetry": 0.0, "isotope": "91Zr", "quadrupole_coupling_size_MHz": 2.24, "highest_NQR_line_MHz": 0.673}, "Cu": {"Vzz_1e21_V_per_m2": -1.24, "asymmetry": 0.0, "Vzz_axis": "along c", "isotope": "63Cu", "quadrupole_coupling_size_MHz": 6.62, "highest_NQR_line_MHz": 3.31}, "Al1": {"Vzz_1e21_V_per_m2": -2.51, "asymmetry": 0.0, "isotope": "27Al", "quadrupole_coupling_size_MHz": 8.91, "highest_NQR_line_MHz": 2.67}, "Al2": {"Vzz_1e21_V_per_m2": -2.49, "asymmetry": 0.0, "isotope": "27Al", "quadrupole_coupling_size_MHz": 8.84, "highest_NQR_line_MHz": 2.65}}}, "ground_state": {"method": "r²SCAN", "program": "dft", "energy_above_hull_meV_per_atom": 83, "magnetic_order": "none"}, "notes_on_the_results": {"notes": ["By Löwdin's projections, Cu's d orbitals hold 9.67 electrons, and dxy + dx²−y² − (dxz + dyz)/2 − dz² is 0.00, with z along the axis of Vzz. These counts move charge from anions to cations, so they compare only between sites with like neighbours, and to about 0.03 electron. A positive imbalance makes Vzz more positive, but uneven p orbitals, which aren't counted, often outweigh it.", "At Zr1, Zr2, Zr3, Zr4, Al1 and Al2, a coarser mesh of k-points may change the gradient by up to a quarter, or by 0.04 × 10²¹ V/m² where it is small.", "At Zr2 the asymmetry comes out as 0.00, and 91Zr's coupling and highest NQR line as 0.039 and 0.012 MHz. Only Vzz is given as a value, and it shows only that the gradient is near zero, since in a metal so small a one may be mostly the k-mesh's noise."]}, "run_times": {"this_property": ["r²SCAN single point with electric field gradients (7 atoms, 3,136 k-points): 20 s on 16 vCPUs (AMD EPYC).", "r²SCAN single point with electric field gradients (7 atoms, 1,323 k-points): 41 s on 4 vCPUs (AMD EPYC).", "r²SCAN single point (7 atoms, 648 k-points): 29 s on 4 vCPUs (AMD EPYC).", "Together these used 10 vCPU-minutes."]}}